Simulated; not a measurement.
{"formula": "Mn2RuN", "space_group": "R3m", "property": "orbital make-up of the electronic states", "method": {"name": "r²SCAN, with Löwdin's projections of the states", "program": "our DFT code", "known_error": "In our tests on 61 crystals, our DFT code and VASP agreed within 0.05 eV on a centre and 1 point on a share nine times in ten, but another choice of orbitals often changes a share by 10 to 60% of itself, and typically moves a centre by 0.1 eV, or by 0.3 for an early metal's d and 0.7 for a metal's p."}, "notes": ["Our DFT code projects the states on free atoms' orbitals, made orthogonal by Löwdin's method, and our own script averages over energy, so counts and shares are approximate.", "A shell's centre is the mean energy of the middle 80% of its filled states, over all its element's atoms, and its marks are the means around their 10% and 90% points. Its count includes its share of the bonds, so a formally empty shell has one too.", "What a shell has below the lowest energy that is counted, as in the 2s bands of N, O and F, is left out, so its count can be short.", "Energies are from the Fermi level, and states are counted down to −12 eV. A shell may have gaps between its marks, so its centre is a mean and needn't be a level. Weight in a distant band can pull a mark far out, and the centre too.", "Densities of states are of both spins, and are converged to about 5%, except beside narrow peaks and in dips. Those at the Fermi level are averaged over about 0.1 eV, so beside a steep edge they take in its tail.", "The rest of the states lies in shells that aren't named, such as most elements' outer s, or in no orbital, as between the atoms. Most metals' empty p shells aren't projected on, so their neighbours' counts and shares take in part of that weight.", "The remaining notes are on the crystal's structure and ground state.", "r²SCAN can give a metal moments that are too large, or that the real one lacks, and can choose the wrong order.", "r²SCAN's large moments on Mn made several metals' volumes over 5% too large in our tests."], "caution": "The crystal's structure or ground state is in some doubt; see the notes after the results.", "structure": {"cell": {"a": 2.806, "c": 19.698}, "sites": [["Mn", "3a", 0, 0, 0], ["Mn", "3a", 0, 0, 0.2112], ["Ru", "3a", 0, 0, 0.4401], ["N", "3a", 0, 0, 0.6046]], "relaxed_in": "r²SCAN", "starting_structure": "a calculated one from the Alexandria database"}, "values": {"filled_shells": {"Mn 3d": {"electrons_per_atom": 5.4, "centre_eV": -2.99, "lower_mark_eV": -5.9, "upper_mark_eV": -0.8}, "Ru 4d": {"electrons_per_atom": 7.3, "centre_eV": -2.52, "lower_mark_eV": -4.5, "upper_mark_eV": -0.6}, "N 2p": {"electrons_per_atom": 4.3, "centre_eV": -5.6, "lower_mark_eV": -7.6, "upper_mark_eV": -1.8}}, "states_at_the_fermi_level_per_eV_per_atom": 0.57, "mean_states_per_eV_per_atom_in_ranges_from_the_fermi_level": {"−1.5 to 0 eV": 0.87, "−0.3 to 0 eV": 0.72, "0 to 0.3 eV": 0.49, "0 to 1.5 eV": 0.52}, "shares_at_the_fermi_level_percent": {"Mn 3d": 42, "Ru 4d": 38, "N 2p": 10, "the rest": 10}, "states_at_the_fermi_level_per_eV_per_atom_of_its_element": {"Mn 3d": 0.48, "Ru 4d": 0.86, "N 2p": 0.22}}, "ground_state": {"method": "r²SCAN", "program": "our DFT code", "energy_above_hull_meV_per_atom": 101, "magnetic_order": "antiferromagnetic"}, "notes_on_the_results": {"notes": ["Within 1.5 eV of the Fermi level the density of states, per eV and atom and averaged over about 0.1 eV, is highest (1.11) at −1.25 eV. Within 1.5 eV of the Fermi level it is lowest (0.46) at +0.65 eV.", "The remaining notes are on the crystal's structure and ground state.", "In its magnetic order, a distortion strains the crystal by up to 0.5% and shifts atoms by up to 0.05 Å, which is averaged out in the structure that is given."]}, "run_times": {"this_property": ["Our DFT code, r²SCAN single point with density of states (8 atoms, 624 k-points, 3,220-point k-mesh for the density of states, spin-polarised): 45 s on 16 vCPUs (AMD EPYC)."]}}